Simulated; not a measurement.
{"formula": "V2FeSi", "space_group": "Ama2", "property": "relaxed structure and formation energy", "method": {"name": "r²SCAN", "program": "dft", "known_error": "On magnetic metals in our tests, it missed measured formation enthalpies by 0.08 eV per atom and volumes by 2% on average. Its competing phases and elements may have used any of our builds. Put on one zero, their energies agreed within 0.13 meV per atom in nine of ten, but about one magnetic run in fifty ended in another state."}, "notes": ["A learned potential took the relaxation's first steps, and DFT finished it. No distortion of lower symmetry was looked for, except any that an order of spins or orbitals brings, so the crystal may be unstable against one.", "The hull is built from a list of measured and predicted phases of these elements, in the same method. Most of those were relaxed by a learned potential and then loosely by DFT, which in a few left the potential's cell as it was.", "In our tests the cohesive energies of 22 transition metals missed by 0.4 eV per atom on average, and a compound carries its elements' errors in proportion.", "The states at the Fermi level are averaged over about 0.1 eV.", "A label such as V1 counts that element's sites, in the structure's order.", "The formation energy is relative to bcc V, ferromagnetic bcc Fe and diamond Si.", "Our list of phases has no other structure of this formula, so none was compared.", "The relaxed crystal is itself among the listed phases, one from the Materials Project.", "r²SCAN puts the magnetic metals Cr, Fe and Co too low in energy beside many of their compounds, so one that has been made can seem unstable, most of all where that element is among its competing phases. In our tests, the formation energies of CoSb, Co₂P, Zr₂Co, HfCo₂, FeGe, FeSi and Cr₃Si lay about 0.1 to 0.2 eV per atom above measured ones, but those of Pt's alloys with Cr or Fe (CrPt₃, FePt, FePt₃ and Fe₃Pt) lay about as far below.", "r²SCAN can give a metal moments that are too large, or that the real one lacks, and can choose the wrong order."], "values": {"formation_energy_eV_per_atom": -0.405, "energy_above_hull_meV_per_atom": 49, "cohesive_energy_eV_per_atom": 5.07, "band_gap_eV": 0.0, "states_at_fermi_level_per_eV_per_atom": 0.67, "unenhanced_sommerfeld_coefficient_mJ_per_K2_per_mol_of_atoms": 1.58, "density_g_per_cm3": 6.4, "volume_Å3_per_atom": 12.05, "magnetic_order": "antiferromagnetic", "kind_of_order_is_decided_in_this_method": true, "net_moment_μB_per_formula_unit": 0.0, "dimensions_of_bonding": 3, "is_polar": true, "nearest_neighbours_Å": {"V–Fe": 2.27, "V–V": 2.27, "Fe–Si": 2.53}, "neighbours": {"V1": "6 V (2 at 2.27, 2 at 2.80 and 2 at 2.85 Å, the nearest two 180° apart), 4 Si at 2.57 Å and 4 Fe (2 at 2.78 and 2 at 2.86 Å)", "V2": "4 Fe (1 at 2.27, 1 at 2.34 and 2 at 2.78 Å), 4 Si (1 at 2.56, 1 at 2.57 and 2 at 2.58 Å) and 6 V (2 at 2.75, 2 at 2.80 and 2 at 2.85 Å)", "Fe": "8 V (2 at 2.27 to 2.34 and 6 at 2.78 to 2.86 Å), 4 Si (2 at 2.53 and 2 at 2.57 Å) and 2 Fe at 2.82 Å", "Si": "4 Fe (2 at 2.53 and 2 at 2.57 Å) and 8 V (1 at 2.56, 5 at 2.57 and 2 at 2.58 Å) [icosahedron]"}, "shortest_distances_of_other_pairs_Å": {"Si–Si": 3.91}, "lowest_mixture_of_other_formulas": [{"formula": "V5Si3", "space_group": "I4/mcm", "share_of_atoms": 0.5, "formation_energy_eV_per_atom": -0.622, "structure_is_from": "the Materials Project"}, {"formula": "VFe7", "space_group": "I4/mmm", "share_of_atoms": 0.25, "formation_energy_eV_per_atom": -0.08, "structure_is_from": "our own calculations"}, {"formula": "V5FeSi2", "space_group": "P-4m2", "share_of_atoms": 0.25, "formation_energy_eV_per_atom": -0.489, "structure_is_by_analogy": true}], "energy_above_that_mixture_meV_per_atom": 49}, "structure": {"cell": {"a": 4.54, "b": 6.512, "c": 6.523}, "sites": [["V", "4a", 0, 0, 0], ["V", "4b", 0.25, 0.1187, 0.3739], ["Fe", "4b", 0.25, 0.3714, 0.1185], ["Si", "4b", 0.25, 0.2447, 0.7457]], "relaxed_in": "r²SCAN", "before_relaxation": {"source": "a calculated one from the Materials Project", "space_group": "Ama2", "cell": {"a": 4.513, "b": 6.468, "c": 6.474}, "sites": [["V", "4a", 0, 0, 0], ["V", "4b", 0.25, 0.1168, 0.3745], ["Fe", "4b", 0.25, 0.3707, 0.1211], ["Si", "4b", 0.25, 0.2424, 0.7446]]}}, "run_times": {"relaxation_and_ground_state": ["r²SCAN single point, 2 runs (8 atoms, spin-polarised): 18 s (96 k-points) and 88 s (384 k-points, light settings) on 4 vCPUs (AMD EPYC).", "r²SCAN relaxation (8 atoms, 384 k-points, spin-polarised, 6 steps): 47 s on 4 vCPUs (Intel Xeon 6975P-C).", "r²SCAN single point, 16 runs: from 7 s (8 atoms, 432 k-points, light settings) to 68 s (16 atoms, 448 k-points, spin-polarised) on 4 vCPUs, summing to 8.9 min.", "r²SCAN single point, 3 runs (spin-polarised, light settings): from 15 s (8 atoms, 432 k-points) to 20 s (16 atoms, 216 k-points) on 16 vCPUs, summing to 55 s.", "r²SCAN single point (8 atoms, 896 k-points, spin-polarised): 54 s on 4 vCPUs (Intel Xeon 6975P-C).", "r²SCAN relaxation (16 atoms, 200 k-points, spin-polarised, 5 steps): 24 s on 16 vCPUs (AMD EPYC).", "r²SCAN single point with band energies (16 atoms, 448 k-points, bands at 206 k-points, spin-polarised): 86 s on 4 vCPUs (AMD EPYC 9R45).", "Together these used 76 vCPU-minutes."]}}